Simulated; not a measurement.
{"formula": "NaScSnCl6", "space_group": "P-31c", "property": "effective masses", "method": {"name": "r²SCAN+rVV10 without spin–orbit coupling or phonons, as the bare bands' conductivity masses, averaged over each edge's carriers at 300 K", "program": "The DFT code and BoltzTraP2 26.3.1", "known_error": "In our tests against HSE06 with spin–orbit coupling, r²SCAN's mean masses were 8% off for the electrons of 12 semiconductors and 13% off for the holes of nine, which were mostly too light."}, "notes": ["A carrier's mass is the harmonic mean over directions.", "The distance to the next band is the least at one k-point, among the states within 0.1 eV of the edge.", "Spin–orbit coupling on its heavy atoms can change the masses markedly.", "The remaining notes are on the crystal's structure and ground state.", "The gap of a halide in r²SCAN+rVV10 is typically 25 to 35% too narrow, by our tests."], "structure": {"cell": {"a": 6.73, "c": 11.902}, "sites": [["Na", "2c", "1/3", "2/3", 0.25], ["Sc", "2d", "2/3", "1/3", 0.25], ["Sn", "2b", 0, 0, 0], ["Cl", "12i", 0.0269, 0.3667, 0.6295]], "relaxed_in": "r²SCAN+rVV10", "starting_structure": "a calculated one from the Alexandria database"}, "values": {"electron_mass_mₑ": 1.5, "electron_masses_by_direction_mₑ": {"in the ab plane": 1.7, "along c": 1.2}, "electron_density_of_states_mass_mₑ": 3.1, "effective_density_of_conduction_states_at_300_K_per_cm3": 1.3e+20, "conduction_bottom_at": "M", "distance_to_the_next_conduction_band_eV": 0.17, "hole_mass_mₑ": 0.69, "hole_masses_by_direction_mₑ": {"in the ab plane": 0.68, "along c": 0.73}, "hole_density_of_states_mass_mₑ": 0.66, "effective_density_of_valence_states_at_300_K_per_cm3": 1.4e+19, "valence_top_at": "Γ", "distance_to_the_next_valence_band_eV": 0.56}, "ground_state": {"method": "r²SCAN+rVV10", "program": "dft", "energy_above_hull_meV_per_atom": 29, "magnetic_order": "none"}, "run_times": {"this_property": ["r²SCAN+rVV10 single point with band energies, 5 runs (18 atoms, 32 k-points): from 8 s (bands at 24 k-points) to 55 s (bands at 320 k-points) on 16 vCPUs (Intel Xeon), summing to 2.2 min.", "BoltzTraP2, band interpolation and Boltzmann transport (18 atoms, 8 bands, 274 irreducible k-points): 5 s on 4 vCPUs (AMD EPYC).", "Together these used 36 vCPU-minutes."]}}